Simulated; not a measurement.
{"formula": "Y3PdSi3", "space_group": "Imm2", "property": "orbital make-up of the electronic states", "method": {"name": "r²SCAN, with Löwdin's projections of the states", "program": "our DFT code", "known_error": "In our tests on 61 crystals, our DFT code and VASP agreed within 0.05 eV on a centre and 1 point on a share nine times in ten, but another choice of orbitals often changes a share by 10 to 60% of itself, and typically moves a centre by 0.1 eV, or by 0.3 for an early metal's d and 0.7 for a metal's p."}, "notes": ["Our DFT code projects the states on free atoms' orbitals, made orthogonal by Löwdin's method, and our own script averages over energy, so counts and shares are approximate.", "A shell's centre is the mean energy of the middle 80% of its filled states, over all its element's atoms, and its marks are the means around their 10% and 90% points. Its count includes its share of the bonds, so a formally empty shell has one too.", "Energies are from the Fermi level, and states are counted down to −12 eV, or −17 for Y 4d and Si 3p. A shell may have gaps between its marks, so its centre is a mean and needn't be a level. Weight in a distant band can pull a mark far out, and the centre too.", "Densities of states are of both spins, and are converged to about 5%, except beside narrow peaks and in dips. Those at the Fermi level are averaged over about 0.1 eV, so beside a steep edge they take in its tail.", "The rest of the states lies in shells that aren't named, such as most elements' outer s, or in no orbital, as between the atoms. Most metals' empty p shells aren't projected on, so their neighbours' counts and shares take in part of that weight.", "The d shell of Y is wide enough to take in part of the neighbours' states, so its weight in the filled states and at the Fermi level can be too high."], "caution": "The crystal's structure or ground state is in some doubt; see the notes after the results.", "values": {"filled_shells": {"Y 4d": {"electrons_per_atom": 2.1, "centre_eV": -2.2, "lower_mark_eV": -6.7, "upper_mark_eV": -0.3}, "Pd 4d": {"electrons_per_atom": 9.2, "centre_eV": -3.86, "lower_mark_eV": -5.0, "upper_mark_eV": -2.2}, "Si 3p": {"electrons_per_atom": 3.0, "centre_eV": -2.9, "lower_mark_eV": -6.0, "upper_mark_eV": -0.8}}, "states_at_the_fermi_level_per_eV_per_atom": 0.62, "mean_states_per_eV_per_atom_in_ranges_from_the_fermi_level": {"−1.5 to 0 eV": 0.57, "−0.3 to 0 eV": 0.53, "0 to 0.3 eV": 0.64, "0 to 1.5 eV": 0.48}, "shares_at_the_fermi_level_percent": {"Y 4d": 65, "Si 3p": 18, "Pd 4d": 5, "the rest": 12}, "states_at_the_fermi_level_per_eV_per_atom_of_its_element": {"Y 4d": 0.94, "Pd 4d": 0.2, "Si 3p": 0.26}}, "structure": {"cell": {"a": 3.942, "b": 4.206, "c": 17.928}, "sites": [["Y", "2a", 0, 0, 0], ["Y", "2a", 0, 0, 0.3688], ["Y", "2b", 0, 0.5, 0.6863], ["Pd", "2b", 0, 0.5, 0.1195], ["Si", "2a", 0, 0, 0.5374], ["Si", "2a", 0, 0, 0.8309], ["Si", "2b", 0, 0.5, 0.2496]], "relaxed_in": "r²SCAN", "starting_structure": "a guess, made by putting other elements into a known structure and scaling its cell"}, "ground_state": {"method": "r²SCAN", "program": "our DFT code", "energy_above_hull_meV_per_atom": 62, "magnetic_order": "ferromagnetic", "kind_of_order_is_decided_in_this_method": false}, "notes_on_the_results": {"notes": ["Within 1.5 eV of the Fermi level the density of states, per eV and atom and averaged over about 0.1 eV, is highest (0.68) at −0.80 eV. Within 1.5 eV of the Fermi level it is lowest (0.22) at +1.45 eV.", "The remaining notes are on the crystal's structure and ground state.", "The crystal lies 62 meV per atom above another structure of this formula, one from Alexandria in space group C2/m.", "The magnetic order is undecided, since the lowest states are too close to rank with confidence. DFT often gives a metal weak moments that the real one lacks, so this one's may not be real."]}, "run_times": {"this_property": ["Our DFT code, r²SCAN single point with density of states, 2 runs (7 atoms, 17×17×17 k-mesh for the density of states, spin-polarised): 76 s (9×9×9 k-mesh) and 3.3 min (14×14×14 k-mesh) on 16 vCPUs (AMD EPYC)."]}}